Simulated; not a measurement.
{"formula": "GaAlF6", "space_group": "R-3", "property": "point defect", "of": {"defect": "Al on Ga's site"}, "method": {"name": "HSE06 supercell at one k-point, with the atoms held where r²SCAN left them after a search in PBEsol, and corrected for its size", "program": "VASP 6.6.1, with our DFT code for the band gap and the permittivities, and pydefect 0.10.1 for the correction"}, "notes": ["Charges from +2 to −2 were calculated, in a supercell of 64 atoms whose images lie 9.8 Å apart. There, at one mean-value k-point, away from Γ, VASP relaxed 14 defect structures with PBEsol, and then, with r²SCAN, the best at each charge that the defect held. A relaxation stops, often at its first step in the second functional, once it is predicted to gain under 4 meV more in the first or 8 meV in the second, and that gain is counted. One that runs out of steps may have up to 50 meV left. The size correction (after Kumagai and Oba) uses a static permittivity of 5.2 to 5.7 by axis.", "An electron that might trap itself beside it wasn't sought.", "The remaining notes are on the crystal's structure and ground state.", "The gap of a halide in r²SCAN is typically 25 to 35% too narrow, by our tests."], "caution": "Some of these results are doubtful; see the notes after them.", "values": {"stable_charges": null, "transition_levels": null}, "structure": {"cell": {"a": 4.903, "c": 12.792}, "sites": [["Ga", "3a", 0, 0, 0], ["Al", "3b", 0, 0, 0.5], ["F", "18f", 0.0082, 0.3986, 0.2481]], "relaxed_in": "r²SCAN", "starting_structure": "a calculated one from the Alexandria database"}, "ground_state": {"method": "r²SCAN", "program": "our DFT code", "energy_above_hull_meV_per_atom": 4, "magnetic_order": "none"}, "notes_on_the_results": {"notes": ["VASP then ran HSE06 on two of the defect's structures and on the perfect cell, with the atoms held. Those are the states that were stable in r²SCAN or might become so, and the hybrid hasn't tested any other charge. The valence-band top is the perfect cell's highest level, moved by r²SCAN's step from its k-point to the true top, and the gap of 8.9 eV is HSE06's by our DFT code.", "Its levels in HSE06 aren't settled, since the study in r²SCAN, with self-interaction taken out, traps a hole on it, and the hybrid binds it less than that study does, and by under 0.6 eV if at all, on a structure from that study.", "Counting from the valence-band top, the study from r²SCAN's energies, in the same gap, has (+1/0) at 1.84 eV. That study's energy at a charge of +1 isn't plain r²SCAN's, whose self-interaction tends to spread a carrier. The trapped hole's energy is taken from its orbital, as calculated in the same structure without that carrier. Not all of that study's levels are settled.", "These further numbers aren't settled. By HSE06's own states, at +1 and 0, (+1/0) lies 0.08 eV inside the valence band, and the charge is 0 throughout the gap."], "on_the_method": {"known_error": "This sort of defect wasn't checked systematically, but donors' levels deeper than 0.1 eV were 0.3 eV from measured ones on average, and anion vacancies' 0.5 eV."}}, "run_times": {"this_property": ["Our DFT code, r²SCAN single point (8 atoms, 100 k-points): 5 s on 4 vCPUs (AMD EPYC).", "Our DFT code, HSE06 single point with band energies (8 atoms, 4×4×4 k-mesh, bands at 1 k-point): 15 s on 16 vCPUs (AMD EPYC).", "Our DFT code, r²SCAN single point with band energies (8 atoms, 6×6×6 k-mesh, bands at 4 k-points): 6 s on 4 vCPUs (AMD EPYC).", "Our DFT code, r²SCAN DFPT Γ-point phonons, permittivity and Born charges with their ground state (8 atoms, 100 k-points, further k-points of its own for the field's response): 11 s on 16 vCPUs (AMD EPYC).", "pydefect, finite-size charge corrections, 17 runs: 2 to 3 s each on 4 vCPUs, summing to 37 s.", "Its runs, timed or not, include those on the perfect crystal, and the semilocal search for the defect's structures."]}}